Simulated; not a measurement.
{"formula": "CaIrGeSi2", "space_group": "I4mm", "property": "Mössbauer parameters", "of": {"nucleus": "193Ir"}, "method": {"name": "r²SCAN", "program": "dft", "known_error": "These runs use's own PAW data, which differ from the ground state's."}, "notes": ["Spin–orbit coupling is left out, which can move the gradients at and beside Ir. In our tests it moved some heavy elements' by next to nothing, and Bi's in Bi₂Se₃ by over half."], "structure": {"cell": {"a": 4.221, "c": 10.082}, "sites": [["Ca", "2a", 0, 0, 0], ["Ir", "2a", 0, 0, 0.3452], ["Ge", "2a", 0, 0, 0.5864], ["Si", "4b", 0, 0.5, 0.2415]], "relaxed_in": "r²SCAN", "starting_structure": "a calculated one from the Open Quantum Materials Database"}, "values": {"sites": {"Ir": {"isomer_shift_mm_per_s": 0.81, "quadrupole_splitting_mm_per_s": -0.76, "Vzz_1e21_V_per_m2": -4.91, "asymmetry": 0, "Vzz_axis": "along c (towards a neighbouring Ge)"}}}, "ground_state": {"method": "r²SCAN", "program": "dft", "energy_above_hull_meV_per_atom": 68, "magnetic_order": "none"}, "notes_on_the_results": {"notes": ["The parameters are for atoms at rest. Velocities are for the γ ray of 73 keV. The splitting has the sign of eQVzz, for the ground level's tabulated quadrupole moment Q of +751 mb (Stone, IAEA, INDC(NDS)-0833, 2021).", "By Löwdin's projections in the DFT code, Ir's d orbitals hold 8.16 electrons, and dxy + dx²−y² − (dxz + dyz)/2 − dz² is −0.04, with z along the axis of Vzz. These counts move charge from anions to cations, so they compare only between sites with like neighbours, and to about 0.03 electron. A positive imbalance makes Vzz more positive, but uneven p orbitals, which aren't counted, often outweigh it.", "The isomer shift is against Ir metal, from the density at the nucleus by a straight line that is fitted to the measured shifts of 7 sites. So few sites make the known error itself unsure, and five of them are complex ions, which we calculated in salts of our own choice."]}, "run_times": {"this_property": ["r²SCAN single point with electric field gradients (5 atoms, 4,608 k-points): 2.0 min on 4 vCPUs (Intel Xeon).", "r²SCAN single point with electric field gradients on a coarser k-mesh as a check (5 atoms, 2,025 k-points): 62 s on 4 vCPUs (Intel Xeon).", "r²SCAN single point (5 atoms, 972 k-points): 16 s on 4 vCPUs (AMD EPYC).", "Together these used 13 vCPU-minutes."]}}